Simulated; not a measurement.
{"formula": "Mg5Pt4Au", "space_group": "P4/mmm", "property": "surface energy and work function", "of": {"face": "(1 0 1)", "termination": "MgPt, with MgPt at 0.58 Å and MgAu at 1.18 Å beneath it as cut"}, "method": {"name": "r²SCAN on a slab", "program": "dft", "known_error": "In our r²SCAN tests, work functions were 0.2 eV too low on average and up to 0.7 (37 faces of 16 crystals), and five elements' mean surface energies within 21% of measurement; compounds' are untested."}, "notes": ["The surface stress is rough: in our test on one face of a metal, it went from 0.8 to 1.9 N/m with the mesh and the thickness.", "The slab is bare and stoichiometric. A learned potential (PET-OMat) chose its cut and starting positions, from which r²SCAN relaxed it. A reconstruction may have been missed, and no other thickness was tried.", "The values leave out spin–orbit coupling."], "structure": {"cell": {"a": 3.009, "c": 17.495}, "sites": [["Mg", "1a", 0, 0, 0], ["Mg", "2g", 0, 0, 0.1959], ["Mg", "2g", 0, 0, 0.3912], ["Pt", "2h", 0.5, 0.5, 0.0982], ["Pt", "2h", 0.5, 0.5, 0.2951], ["Au", "1d", 0.5, 0.5, 0.5]], "relaxed_in": "r²SCAN", "starting_structure": "a calculated one from the Alexandria database", "slab": {"atoms": 40, "thickness_A": 11.9, "surface_cell": {"a": 3.01, "b": 17.75, "gamma": 90.0}}}, "values": {"surface_energy_J_per_m2": 1.68, "work_function_eV": 3.72, "tensile_surface_stress_averaged_over_directions_N_per_m": 1.0, "outer_atoms_move_out_from_slab_middle_A": {"Mg": -0.04, "Pt": -0.25}}, "ground_state": {"method": "r²SCAN", "program": "dft", "energy_above_hull_meV_per_atom": 5, "magnetic_order": "none"}, "notes_on_the_results": {"notes": ["The cut breaks 30.0 Mg–Pt (2.71 to 2.75 Å), 9.4 Mg–Mg (3.01 Å), 7.5 Mg–Au (2.85 Å), 7.5 Pt–Pt (3.01 Å) and 1.9 Au–Au (3.01 Å) bonds per nm², for the two new faces together."]}, "run_times": {"this_property": ["The learned potential PET-OMat, first guess at the structure, which DFT may not use (10 atoms): 8 s on 4 vCPUs (AMD EPYC).", "The learned potential PET-OMat, screening and relaxations of candidate slabs, 3 runs (at most 112 atoms): from 35 s (1 face) to 2.0 min (15 faces) on 16 vCPUs (Intel Xeon), summing to 3.4 min.", "r²SCAN relaxation in a fixed cell, 5 runs (cell with vacuum): from 9 s (10 atoms, 144 k-points, 4 steps) to 2.8 min (40 atoms, 36 k-points, 4 steps) on 16 vCPUs (Intel Xeon), summing to 6.9 min.", "r²SCAN single point (10 atoms, 324 k-points, cell with vacuum): 22 s on 4 vCPUs (Intel Xeon).", "r²SCAN single point, 8 runs: from 10 s (10 atoms, 1,296 k-points) to 3.0 min (40 atoms, 72 k-points, cell with vacuum) on 16 vCPUs (Intel Xeon), summing to 8.1 min.", "Together these used 4.9 vCPU-hours.", "These runs were for 5 cuts of its faces together."]}}